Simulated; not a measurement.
{"property": "core-level binding energies and their shifts (XPS)", "surface": "β-Si₃N₄(0001) with 6.0 F and 6.0 NH per nm²", "species": "AlMe2(OiPr) (isopropoxodimethylaluminium), after a reaction on the surface. It is split into C4H10AlFO (with F from the slab, bonded to the surface's F) and CH3 (bonded to the surface's Si). Within the adsorbate 1 Al–C bond opened. Within the slab 1 Si–F bond opened.", "structure_from": "r²SCAN+rVV10 in our DFT code relaxed it, after a search with a learned potential. That search was for the whole adsorbate and met this product on the way, so other products may lie lower, and the barrier to it wasn't calculated. In that functional it lies at -1.36 eV from the clean slab and the free adsorbate.", "series": ["Core levels of the products of the adsorption of compounds of Al on β-Si₃N₄(0001) with 6.0 F and 6.0 NH per nm², changing the ligands", "Core levels of the products of the adsorption of AlMe2(OiPr) on β-Si₃N₄(0001), changing how the surface is ended"], "slab": "The slab was cut from the bulk crystal, with five atomic planes. Its lowest layers are held at the bulk's places, and their cut bonds are capped with H. Its top was annealed with the learned potential PET-MAD-S 1.6, and r²SCAN+rVV10 then chose among several forms. Here its cell has 45 Si, 60 N, 40 H, 9 F, Al, 5 C and O in all, on 1.50 nm², which makes 0.67 of the added species per nm². The crystal's own narrow channels run straight through the slab, to its held back. Its lowest empty level lies at its back.", "definition": "A binding energy is the energy that takes one electron out of that atom's core shell, with the other electrons relaxed and the nuclei held, as in the main line of an X-ray photoelectron spectrum (XPS). It counts from the clean face's vacuum level, with the substrate's own lines held where they are on the clean face, as spectra are aligned in practice. A measured spectrum counts from the sample's Fermi level, and so lies several eV lower, so it's the distances between the lines here, the substrate's included, that compare with one. A shift is this line less the other, so that a positive one is a higher binding energy. Its initial-state part is the change in the depth of the shell's Kohn–Sham level without a hole, and its final-state part is the rest, which is negative where the hole is better screened. Satellites, multiplets and vibrations are left out.", "method": "Plane-wave PAW DFT in VASP 6.6.1, in r²SCAN, HSE06 and PBEsol, all on that one structure, with a cutoff of 450 eV, real-space projectors, Gaussian smearing of 0.05 eV, the Γ point, and the Coulomb kernel cut off across the vacuum. The PAW files are Si_GW, N_GW, H, F, Al_GW, C and O. Each energy is the difference of two self-consistent total energies, with and without the hole (ΔSCF). The hole is spherical and has no spin, and the rest of the core is frozen. The runs have no spin. The electron leaves the slab. Our own classical correction turns the thin slab, with a hole in every cell, into a thick solid with one hole. It treats the hole as a charge in a layered dielectric (after Komsa and Pasquarello, Phys. Rev. Lett. 110, 095505, 2013), whose permittivity is the slab's own answer to a field in r²SCAN. With a hole the bands' fillings are held, with few or no empty bands, so VASP's warnings of too few bands and of their order are expected. The energy is minimised until a step gains under 3 meV, or for at most 16 steps (twice, if those still gain over 30), in PBEsol from the ground state's orbitals, and then in each other functional from the last one's. That aims at the state which grows out of the ground state, though where the hole pulls an empty level down, electrons can drift into it. Charges are Bader's, from critic2, and count the hole's own. They're only a rough guide to a shift, since a hole makes its atom's basin swell, and the border between two atoms of one element moves easily. So a species' gain of Bader electrons overstates what the hole draws from the slab, most of all where its atom is bonded to the surface. A bond here is a distance within about 0.4 Å of the sum of two covalent radii. For H that is 0.3 Å, so a line's fragment may be named without an H that bridges to the surface.", "scale": "The calculation gives only differences, so each functional is made to match one measured line of each element, which no shift depends on: Al 2p3/2 at 72.7 eV from the Fermi level in aluminium (as given by Preobrajenski et al., 2021), with HSE06 made to match r²SCAN on AlCl3 gas instead; C 1s at 290.84 eV in CH4 gas (as given by Wang and Chong, 2025); O 1s at 539.9 eV in H2O gas (as given by Ozaki et al., 2016); Si 2p3/2 at 107.1 eV in SiH4 gas (our estimate from the 107.3 eV that Ozaki et al., 2016 give for Si 2p, which we take for the doublet's centre); F 1s at 694.31 eV in HF gas (as given by Beach, 1985); N 1s at 405.52 eV in NH3 gas (as given by Jana and Herbert, 2023). ", "known_errors": "Our lab check was on OH, water and small molecules on oxides, half of them on TiO₂. r²SCAN missed 14 measured shifts between two lines of one element in one sample by 0.30 eV on average, or 11% of their mean size (HSE06 by 0.31 eV and PBEsol by 0.29 eV), and by 1.1 at most, and had the right sign in 14 of the 14 of 0.2 eV or more. It missed 4 distances between lines of unlike elements by 0.34 eV on average, or 0.16% (HSE06 by 0.26 eV and PBEsol by 0.53 eV), and by 0.5 at most. That met our own marks. It had no case like this one, with such a species on this sort of substrate, so these values' errors may be larger. The scale of Al is set in a metallic crystal, and carries over to other materials less well. On such scales r²SCAN's binding energies of gases were off from measurements by -0.1 to +0.1 eV for Sn, -1.2 to -0.3 eV for Ti, -1.1 to -0.3 eV for Cr, +0.3 to +0.4 eV for Fe and +0.2 to +0.9 eV for Co (at most 0.3%), and no other element was tested. A distance between such a line and another element's has that error too, and shifts between like compounds should be surer. On the molecules by which we chose the PAW files, r²SCAN's shifts differed on average from those of all-electron PySCF, whose whole core relaxes, by 0.15 eV for Al (6%; 6 molecules; 0.09 eV in the final-state part alone), 0.05 eV for C (1%; 10 molecules; 0.03 eV in the final-state part alone), 0.03 eV for O (2%; 8 molecules; 0.05 eV in the final-state part alone), 0.18 eV for Si (7%; 6 molecules; 0.11 eV in the final-state part alone), 0.03 eV for F (3%; 8 molecules; 0.01 eV in the final-state part alone) and 0.04 eV for N (1%; 8 molecules; 0.02 eV in the final-state part alone). In tests on a few insulators and semiconductors, a line moved by 0.03 eV on average and 0.16 at most with the holes twice as far apart, at the same coverage (21 holes, in PBEsol); by 0.03 eV on average and 0.10 at most with a thicker slab (9 holes, in PBEsol); by 0.01 eV on average and 0.08 at most with a finer k-mesh (15 holes, in PBEsol); by 0.03 eV on average and 0.13 at most with a cutoff of 600 eV and exact projectors (9 holes, in r²SCAN). Between our thin slabs of one compound, the distance of the substrate's own lines from each other varies by up to about 0.4 eV (0.7 in SrTiO₃). No shift of a surface species from a free molecule was checked against measurements, and such a one also has the error of the face's vacuum level. The lines are for this coverage, and include the field of the species in the other cells. In three PBEsol tests outside metals, a quarter of the coverage moved a line by 0.14 to 0.37 eV, or 14 to 27% of the species' change to the vacuum level. A line also depends on its structure: bonds 0.02 Å shorter moved one molecule's Hf 4f by 0.22 eV.", "substrate": {"about": "Its own lines are of a hole on one atom near the clean slab's middle, which is only 4 Å under its outermost atoms, moved by their initial-state shifts to the mean of that element's atoms there.", "binding_energy_eV": {"Si 2p3/2": {"r²SCAN": 106.79, "HSE06": 106.86, "PBEsol": 106.63}, "N 1s": {"r²SCAN": 402.71, "HSE06": 402.8, "PBEsol": 402.81}}, "standard_deviation_of_those_atoms'_levels_in_r²SCAN_eV": {"Si": 0.01, "N": 0.11}, "electronic_permittivity_in_the_slab's_middle_in_r²SCAN": 4.0, "change_of_the_vacuum_level_from_the_clean_face's_in_r²SCAN_eV": -0.03}, "lines": [{"line": "Al 2p3/2", "atom": "Al1", "which_is": "Al in C4H10AlO, bonded to O and C, and to 2 F of the surface", "atoms_like_it_with_itself": 1, "bond_lengths_ang": {"O": [1.72], "C": [1.94], "surface F": [1.68, 1.89]}, "height_over_the_clean_face's_outermost_heavy_atom_ang": 1.8, "binding_energy_eV": {"r²SCAN": 79.38, "HSE06": 79.37, "PBEsol": 79.21}, "shifts": [{"from": "free AlMe2(OiPr)'s Al bonded to O and 2 C", "eV": {"r²SCAN": -0.06, "HSE06": -0.06, "PBEsol": -0.16}, "initial-state_part_in_r²SCAN_eV": 0.5, "final-state_part_in_r²SCAN_eV": -0.56}], "in_r²SCAN": {"bader_charge_without_and_with_the_hole_e": [2.42, 2.77], "species'_gain_of_bader_electrons_with_the_hole": 0.18, "correction_for_the_hole's_images_already_included_eV": 2.42}}, {"line": "C 1s", "atom": "C2", "which_is": "C in CH3, bonded to 3 H, and to Si of the surface", "atoms_like_it_with_itself": 1, "bond_lengths_ang": {"H": [1.09, 1.09, 1.09], "surface Si": [1.85]}, "height_over_the_clean_face's_outermost_heavy_atom_ang": 0.4, "binding_energy_eV": {"r²SCAN": 289.19, "HSE06": 289.24, "PBEsol": 289.22}, "shifts": [{"from": "free AlMe2(OiPr)'s C bonded to 3 H and Al", "eV": {"r²SCAN": -0.38, "HSE06": -0.38, "PBEsol": -0.46}, "initial-state_part_in_r²SCAN_eV": 0.76, "final-state_part_in_r²SCAN_eV": -1.14}], "in_r²SCAN": {"bader_charge_without_and_with_the_hole_e": [-0.8, -1.43], "species'_gain_of_bader_electrons_with_the_hole": 0.22, "correction_for_the_hole's_images_already_included_eV": 2.16}}, {"line": "O 1s", "atom": "O3", "which_is": "O in C4H10AlO, bonded to C and Al", "atoms_like_it_with_itself": 1, "bond_lengths_ang": {"C": [1.42], "Al": [1.72]}, "height_over_the_clean_face's_outermost_heavy_atom_ang": 1.8, "binding_energy_eV": {"r²SCAN": 536.05, "HSE06": 536.02, "PBEsol": 536.14}, "shifts": [{"from": "free AlMe2(OiPr)'s O bonded to C and Al", "eV": {"r²SCAN": -0.75, "HSE06": -0.73, "PBEsol": -0.78}, "initial-state_part_in_r²SCAN_eV": 0.01, "final-state_part_in_r²SCAN_eV": -0.76}], "in_r²SCAN": {"bader_charge_without_and_with_the_hole_e": [-1.39, -0.78], "species'_gain_of_bader_electrons_with_the_hole": 0.09, "correction_for_the_hole's_images_already_included_eV": 2.45}}, {"line": "C 1s", "atom": "C4", "which_is": "C in C4H10AlO, bonded to 3 H and Al", "atoms_like_it_with_itself": 1, "bond_lengths_ang": {"H": [1.09, 1.09, 1.1], "Al": [1.94]}, "height_over_the_clean_face's_outermost_heavy_atom_ang": 2.5, "binding_energy_eV": {"r²SCAN": 288.85, "HSE06": 288.89, "PBEsol": 288.92}, "shifts": [{"from": "free AlMe2(OiPr)'s C bonded to 3 H and Al", "eV": {"r²SCAN": -0.73, "HSE06": -0.72, "PBEsol": -0.75}, "initial-state_part_in_r²SCAN_eV": -0.02, "final-state_part_in_r²SCAN_eV": -0.71}], "in_r²SCAN": {"bader_charge_without_and_with_the_hole_e": [-0.74, -1.37], "species'_gain_of_bader_electrons_with_the_hole": 0.08, "correction_for_the_hole's_images_already_included_eV": 2.49}}, {"line": "C 1s", "atom": "C5", "which_is": "C in C4H10AlO, bonded to H, O and 2 C", "atoms_like_it_with_itself": 1, "bond_lengths_ang": {"H": [1.1], "O": [1.42], "C": [1.52, 1.52]}, "height_over_the_clean_face's_outermost_heavy_atom_ang": 2.9, "binding_energy_eV": {"r²SCAN": 291.28, "HSE06": 291.33, "PBEsol": 291.29}, "shifts": [{"from": "free AlMe2(OiPr)'s C bonded to H, O and 2 C", "eV": {"r²SCAN": -0.62, "HSE06": -0.61, "PBEsol": -0.64}, "initial-state_part_in_r²SCAN_eV": 0.08, "final-state_part_in_r²SCAN_eV": -0.7}], "in_r²SCAN": {"bader_charge_without_and_with_the_hole_e": [0.6, -0.53], "species'_gain_of_bader_electrons_with_the_hole": 0.07, "correction_for_the_hole's_images_already_included_eV": 2.55}}, {"line": "C 1s", "atom": "C6", "which_is": "C in C4H10AlO, bonded to 3 H and C", "atoms_like_it_with_itself": 2, "bond_lengths_ang": {"H": [1.09, 1.09, 1.09], "C": [1.52]}, "height_over_the_clean_face's_outermost_heavy_atom_ang": 2.5, "binding_energy_eV": {"r²SCAN": 289.46, "HSE06": 289.47, "PBEsol": 289.46}, "shifts": [{"from": "free AlMe2(OiPr)'s C bonded to 3 H and C", "eV": {"r²SCAN": -0.84, "HSE06": -0.83, "PBEsol": -0.86}, "initial-state_part_in_r²SCAN_eV": -0.06, "final-state_part_in_r²SCAN_eV": -0.78}], "in_r²SCAN": {"bader_charge_without_and_with_the_hole_e": [0.03, -1.08], "species'_gain_of_bader_electrons_with_the_hole": 0.05, "range_of_the_like_atoms'_initial-state_shifts_from_this_one_eV": [0.0, 0.15], "correction_for_the_hole's_images_already_included_eV": 2.51}}, {"line": "Si 2p3/2", "atom": "Si7", "which_is": "surface Si bonded to 3 N, and to C of the species", "atoms_like_it_with_itself": 1, "bond_lengths_ang": {"N": [1.71, 1.75, 1.75], "species C": [1.85]}, "height_over_the_clean_face's_outermost_heavy_atom_ang": -1.2, "binding_energy_eV": {"r²SCAN": 106.47, "HSE06": 106.52, "PBEsol": 106.35}, "shifts": [{"from": "the substrate's own line", "eV": {"r²SCAN": -0.32, "HSE06": -0.34, "PBEsol": -0.28}, "initial-state_part_in_r²SCAN_eV": -0.51, "final-state_part_in_r²SCAN_eV": 0.19}], "in_r²SCAN": {"bader_charge_without_and_with_the_hole_e": [3.01, 2.75], "correction_for_the_hole's_images_already_included_eV": 2.01}}, {"line": "F 1s", "atom": "F8", "which_is": "surface F bonded to Al of the species", "atoms_like_it_with_itself": 1, "bond_lengths_ang": {"species Al": [1.68]}, "height_over_the_clean_face's_outermost_heavy_atom_ang": 1.8, "binding_energy_eV": {"r²SCAN": 690.23, "HSE06": 690.15, "PBEsol": 690.18}, "in_r²SCAN": {"bader_charge_without_and_with_the_hole_e": [-0.87, -0.01], "correction_for_the_hole's_images_already_included_eV": 2.39}}, {"line": "F 1s", "atom": "F9", "which_is": "surface F bonded to Si, and to Al of the species", "atoms_like_it_with_itself": 1, "bond_lengths_ang": {"Si": [1.66], "species Al": [1.89]}, "height_over_the_clean_face's_outermost_heavy_atom_ang": -0.1, "binding_energy_eV": {"r²SCAN": 693.22, "HSE06": 693.13, "PBEsol": 693.04}, "in_r²SCAN": {"bader_charge_without_and_with_the_hole_e": [-0.9, -0.1], "correction_for_the_hole's_images_already_included_eV": 2.15}}], "agreement_of_the_functionals": {"shifts_whose_sign_they_agree_on": 6, "shifts_whose_sign_they_disagree_on": 0, "other_shifts_within_0.1_eV_of_zero_in_one_or_more": 1, "their_mean_span": "0.06 eV, or 11% of the shifts' mean size"}, "clean_face's_top_atoms'_binding_energies_in_r²SCAN_eV": ["F bonded to Si, 0.0 Å deep: 691.83", "Si bonded to F and 3 N, 1.3 Å deep: 107.45", "Si bonded to 4 N, 2.7 Å deep: 106.91"], "structure": {"about": "In Å, with z along the outward normal. The atoms with lines are numbered, and the rest of the species and the slab's nearest atoms follow.", "cell_ang": [[13.158, 0.0, 0.0], [-6.579, 11.395, 0.0], [0.0, 0.0, 23.0]], "atoms": ["Al1 0.00 0.00 0.00", "C2 4.16 -0.23 -1.37", "O3 -0.03 -1.72 -0.02", "C4 -1.49 1.03 0.69", "C5 0.17 -2.59 1.08", "C6 -0.40 -3.96 0.74", "Si7 3.62 -0.95 -2.99", "F8 1.51 0.73 0.01", "F9 -0.19 0.15 -1.88", "H 3.92 0.82 -1.21", "H 5.23 -0.38 -1.21", "H 3.60 -0.78 -0.61", "H -1.45 2.07 0.34", "H -1.51 1.06 1.78", "H -2.46 0.62 0.38", "C 1.65 -2.66 1.43", "H 1.82 -3.31 2.30", "H 2.04 -1.67 1.67", "H 2.21 -3.06 0.58", "H -0.37 -2.20 1.96", "H -1.46 -3.88 0.53", "H 0.10 -4.37 -0.13", "H -0.26 -4.65 1.58", "Si 0.87 0.15 -3.15", "N 4.27 -2.52 -3.12", "N 4.07 -0.16 -4.49", "N 1.89 -1.18 -2.93", "H 5.70 1.64 -2.30", "H 2.12 1.88 -2.21", "H 4.36 -3.04 -2.26", "H -2.43 0.74 -2.28", "H -0.87 -2.44 -2.20", "F 1.79 -3.60 -1.83", "F -2.56 -3.90 -1.81", "N 6.12 1.21 -3.12", "N -0.11 0.18 -4.54", "N -2.30 1.31 -3.11", "N 1.76 1.58 -3.11", "F -2.55 3.69 -1.81", "Si 3.60 -0.98 -5.95", "Si 1.25 -2.76 -3.07", "Si 5.09 1.22 -4.49", "N -0.45 -2.63 -3.10", "Si 4.75 -3.40 -4.49", "Si -1.83 0.40 -4.49", "F 8.31 0.22 -1.81", "H 2.24 -5.75 -2.25"]}, "run_times": ["the ground state of a slab in VASP, in PBEsol and then r²SCAN and then HSE06, with its answer to a field (161 atoms): 1,255 s on 16 vCPUs (AMD EPYC).", "a core hole of a slab in VASP, in PBEsol and then r²SCAN and then HSE06, 9 runs (161 atoms): 681 to 1,224 s each on 16 vCPUs (AMD EPYC, Intel Xeon)."]}